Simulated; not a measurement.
{"formula": "SrBi2ScO6", "space_group": "R3", "property": "band gap", "method": {"name": "HSE06, without phonons or spin–orbit coupling", "program": "dft", "known_error": "We have no test on such magnets, and in our tests on 44 magnetic insulators of 3d metals HSE06 missed the measured gap by 0.7 eV on average."}, "notes": ["The least direct gap is taken within one spin.", "Spin–orbit coupling, which is left out, may narrow or close this gap.", "In our tests on 266 insulators with bismuth, it took 0.45 eV off the gap in the median, and up to 1.7.", "HSE06 with spin–orbit coupling isn't set up here for magnets.", "Coordinates of k are in the reciprocal axes of the conventional cell.", "The remaining notes are on the crystal's structure and ground state.", "Without a U, r²SCAN can turn an insulating oxide or halide with moments into a metal.", "r²SCAN can give a metal moments that are too large, or that the real one lacks, and can choose the wrong order."], "caution": "The crystal's structure or ground state is in some doubt; see the notes after the results.", "values": {"band_gap_eV": 0.23, "gap_type": "between opposite spins", "valence_top_at": "Γ", "conduction_bottom_at": "zone-boundary point k = (0, 0, 1.5)", "least_direct_gap_eV": 0.82, "least_direct_gap_at": "zone-boundary point k = (0, 0, 1.5)", "band_gap_with_spin_orbit_eV": null, "sizes_of_the_largest_moments_within_atomic_spheres_μB": {"O": 0.16, "Bi": 0.12}}, "structure": {"cell": {"a": 5.852, "c": 15.33}, "sites": [["Sr", "3a", 0, 0, 0], ["Bi", "3a", 0, 0, 0.2193], ["Bi", "3a", 0, 0, 0.7286], ["Sc", "3a", 0, 0, 0.5173], ["O", "9b", 0.0124, 0.3836, 0.7918], ["O", "9b", 0.0827, 0.7046, 0.2837]], "relaxed_in": "r²SCAN", "starting_structure": "a calculated one from the Alexandria database"}, "ground_state": {"method": "r²SCAN", "program": "dft", "energy_above_hull_meV_per_atom": 129, "band_gap_eV": 0.0, "band_gap_with_spin_orbit_eV": 0.0, "magnetic_order": "ferromagnetic", "kind_of_order_is_decided_in_this_method": false}, "notes_on_the_results": {"notes": ["The valence top is in the majority spin, and the conduction bottom in the other.", "The remaining notes are on the crystal's structure and ground state.", "The magnetic order is undecided, since the lowest states are too close to rank with confidence.", "By the formula's charges, its Bi has a partly filled s shell, so in the real crystal those ions may split into two valences, and have no moments. In our tests the lowest forms of BaBiO₃, SrBiO₃ and BiO₂ had two Bi sites and no moments."]}, "run_times": {"this_property": ["HSE06 single point with band energies, 2 runs (10 atoms, 100 k-points, spin-polarised): 32 s (bands at 3 k-points) and 57 s (bands at 4 k-points) on 16 vCPUs (AMD EPYC)."]}}